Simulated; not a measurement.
{"formula": "Hf3Te2", "space_group": "I4/mmm", "property": "core-level shift in X-ray photoemission", "of": {"line": "Hf 4f", "reference": "hafnium, in space group 194"}, "method": {"name": "r²SCAN without spin–orbit coupling, with a core electron lifted to the Fermi level on one atom in a supercell of 45 atoms, and the valence electrons relaxed (ΔSCF). Our own script subtracts the reference crystal's result", "program": "VASP 6.6.1", "known_error": "In our tests on 43 lines of metals it missed the measured shifts by 0.3 eV on average, and Pd's and Pt's in intermetallics were about 0.6 too high."}, "notes": ["The sites of Hf are numbered as the structure lists them, and a value without a site is the mean over its atoms.", "A positive shift is a higher binding energy than the reference's. The initial-state part is from the level's depth in the ground state, and the screening part is positive where the hole is screened less well than in the reference. Satellites, vibrations and surfaces are left out.", "The level's depth is from the crystal's own cell, and the screening part from two runs of the supercell with the same settings, with the hole and without. There the hole's atom is a species of its own, and the others may have softer PAW files.", "The reference was calculated at its measured structure."], "structure": {"cell": {"a": 3.683, "c": 18.253}, "sites": [["Hf", "2a", 0, 0, 0], ["Hf", "4e", 0, 0, 0.4064], ["Te", "4e", 0, 0, 0.1657]], "relaxed_in": "r²SCAN+rVV10", "starting_structure": "a calculated one from the Materials Project"}, "values": {"binding_energy_from_the_fermi_level_eV": 14.24, "binding_energy_shift_eV": 0.04, "initial_state_part_eV": 0.09, "screening_part_eV": -0.05, "binding_energy_from_the_fermi_level_by_site_eV": {"Hf1": 13.82, "Hf2": 14.45}, "binding_energy_shift_by_site_eV": {"Hf1": -0.38, "Hf2": 0.25}, "initial_state_part_by_site_eV": {"Hf1": -0.34, "Hf2": 0.31}, "screening_part_by_site_eV": {"Hf1": -0.03, "Hf2": -0.06}, "counted_from": "the Fermi level", "reference_counted_from": "the Fermi level"}, "ground_state": {"method": "r²SCAN+rVV10", "program": "our DFT code", "energy_above_hull_meV_per_atom": 0, "magnetic_order": "none"}, "run_times": {"this_property": ["VASP, r²SCAN ground state with its core levels, 2 runs: 29 s (2 atoms, 5,733 k-points) and 31 s (5 atoms, 800 k-points) on 16 vCPUs (AMD EPYC).", "VASP, r²SCAN ΔSCF core-level binding energy from a ground state and a core-hole run, 3 runs: from 7.7 min to 9.0 min (both of those: 45 atoms, 3×3×3 k-mesh) on 16 vCPUs, summing to 25 min.", "Together these used 6.8 vCPU-hours.", "Its runs, timed or not, include those on its reference."]}}